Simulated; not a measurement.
{"step": "SiH* → H* + Si*", "face": "IrSi(011)", "about": "Part of a network of reactions for the thermal atomic layer deposition of IrSi on itself. The slab was cut from the crystal at rev-vdW-DF2's lattice (a = 5.556, b = 3.295, c = 6.265 Å), and is 7.4 Å thick, with its lowest 50% of atoms held and Si outermost. In rev-vdW-DF2 it had the lowest surface energy, by only 1 to 3%, of 38 endings of 9 low-index faces that aren't polar, each in its smallest cell, at chemical potentials midway between those of the film's equilibria with its two neighbouring solids. In rev-vdW-DF2's tests of this slab with Cl, CO and an adatom, a finer k-mesh than the energies' moved an energy of adsorption by up to 0.03 eV (1.6%), and more held layers by 0.07 eV (4.1%), where the percentages are of those energies' mean size.", "method": "Plane-wave PAW DFT in our DFT code. rev-vdW-DF2 made the structures and vibrations, from starts that learned potentials proposed, and r²SCAN+rVV10, optB88-vdW and RPBE are single points on those structures. optB88-vdW is close kin to rev-vdW-DF2, so their agreement shows little, and RPBE has no dispersion, so it binds large fragments too weakly. A star marks what is adsorbed. Each fragment is alone in its cell on a clean face, where a film that grows is crowded and rough. Energies are electronic, with no zero-point energy unless they say so. The slab is Ir48Si48, with its lowest 48 atoms held, in a cell of 1.57 nm² by 22.5 Å, with a dipole correction. Its k-mesh is 2×2 shifted for structures and 2×2 shifted for energies, which are extrapolated from a Gaussian smearing of 0.2 eV. Each energy had a search for lower electronic states. rev-vdW-DF2's also tested for a magnet, and the other methods have spin only where it found one. Wavenumbers are with the slab held still, so by the reduced mass the stretch of a bond to one of its atoms is too low, by up to about half where that atom is much the lighter. Reactants and products are each at their lowest found, and apart, from runs that aren't among those timed here. Atoms count as bonded within 1.22 times the sum of their covalent radii plus 0.1 Å, and hollows of different stacking aren't told apart.", "search": "The learned potential PET-MAD began 18 scans and 40 guesses with the bonds half made, and refined the lowest, which it also tried at 24 other places. Another learned potential climbed from 32 copies of the lowest tops. A second search began from a low pose of SiH* that DFT had relaxed, and DFT also tried pulling that apart. DFT tried 3 of the lowest paths, and a lower one may exist. Moves between sites and conformers are taken to be faster than the step. One calculator jumped between all these structures, which is the likely cause of any warning on its trajectory's energy.", "known_errors": ["Against 15 barriers of small molecules on Ru, Rh, Ir and NiAl, derived from measurements (three are those of functionals that match molecular beams, one of them RPBE), the mean absolute error was 0.41 eV (46% of the mean size) in rev-vdW-DF2, 0.50 (55%) in r²SCAN+rVV10, 0.35 (39%) in optB88-vdW and 0.16 (18%) in RPBE. On average rev-vdW-DF2 put the 7 from the gas 0.56 eV (77%) too low, the 5 splittings on the surface 0.29 eV (31%) too low and the 3 recombinations 0.28 eV (22%) too high. In rev-vdW-DF2, 29 differences between them of over 0.2 eV (0.87 on average) were 58% off, and 86% had the right sign. So rev-vdW-DF2 missed our pass mark (0.2 eV and 25%, with differences under 50% off and 85% right in sign). RPBE met it. Trends between faces are barely tested. No measured case had a halogen, a precursor or a large ligand, or was on Mo or a silicide.", "A random 162 steps were searched again on PET-MAD alone, about three times as hard and from another seed. In rev-vdW-DF2 its top was over 0.1 eV lower (about 14% of a typical barrier) in 24, and that much higher in 11. Only 10 of the lower ones were converged saddles that lead to the products, and those were at most 0.5 eV lower.", "As a test of the program alone, VASP made r²SCAN+rVV10 single points on the same structures for 1099 steps of smaller fragments without spin. Its barriers differed from our DFT code's by a mean 0.004 eV (0.6% of their mean size), and by at most 0.03."], "outcome": "On the lowest proposed path DFT found no saddle, and its start relaxed straight to the products. The top is no stationary point: DFT relaxed it with its reacting coordinates held where PET-MAD's path was highest, and with springs on any other bond within the adsorbate that was about to part.", "top_above_the_reactants_eV": {"r²SCAN+rVV10": 0.41, "optB88-vdW": 0.32, "RPBE": 0.41}, "reaction_energy_eV": {"rev-vdW-DF2": -0.13, "r²SCAN+rVV10": -0.16, "optB88-vdW": -0.06, "RPBE": -0.03, "range": "0.13 eV, of values near zero (0.10 eV without RPBE)", "signs": "too near zero to tell"}, "rates": {"about": "By transition-state theory, at kT/h over the highest in free energy of the top and the two sides, with no tunnelling, diffusion or count of equivalent paths. Where two fragments meet, a constant is per site, and is to be multiplied by both coverages. The adsorbate's atoms vibrate harmonically on a rigid slab, with imaginary modes and those under 50 cm⁻¹ raised to that, which understates the entropy of what is loosely bound.", "°C": [200, 300, 400], "forward": {"rev-vdW-DF2_zero_point_change_to_the_top_eV": -0.06, "rev-vdW-DF2_prefactor_over_the_top_at_300_°C_per_s": "5.2e+12", "log10_rate_constant_per_s": {"rev-vdW-DF2": [10.4, 10.8, 11.1], "r²SCAN+rVV10": [9.0, 9.6, 10.1], "optB88-vdW": [9.9, 10.4, 10.8], "RPBE": [8.9, 9.6, 10.1], "range": [1.5, 1.2, 1.0], "range_without_RPBE": [1.4, 1.2, 1.0]}}, "backward": {"rev-vdW-DF2_zero_point_change_to_the_top_eV": -0.04, "rev-vdW-DF2_prefactor_over_the_top_at_300_°C_per_s": "3.3e+12", "log10_rate_constant_per_s": {"rev-vdW-DF2": [8.6, 9.3, 9.8], "r²SCAN+rVV10": [6.9, 7.8, 8.5], "optB88-vdW": [8.9, 9.5, 10.0], "RPBE": [8.3, 9.0, 9.5], "range": [2.0, 1.7, 1.5], "range_without_RPBE": [2.0, 1.7, 1.5]}}}, "in_rev-vdW-DF2": {"apart": {"SiH*": "Si to 4 Ir and 2 Si", "H*": "H to 1 Ir", "Si*": "Si to 3 Ir and 2 Si"}, "along_the_path": {"top": {"eV_against_the_top_on_the_structures_mesh": 0.0, "parting_Si1–H2_Å": 2.14, "bonded": "Si to 3 Ir and 2 Si; H to 2 Ir"}, "after": {"eV_against_the_top_on_the_structures_mesh": -0.07, "parting_Si1–H2_Å": 2.66, "bonded": "Si to 3 Ir and 2 Si; H to 1 Ir"}}, "at_the_top": {"bonds_to_the_slab_Å": {"Si1–Ir(s)": [2.4, 2.57, 2.6], "Si1–Si(s)": [2.75, 2.83], "H2–Ir(s)": [1.8, 1.84]}, "bader_charge_e": 0.57, "bader_charges_e": {"Si1": 0.68, "H2": -0.11}, "work_function_eV": {"clean": 4.95, "with_it": 4.87}, "d_band_centre_of_the_bonded_atoms_when_clean_eV": -2.11, "largest_move_of_a_slab_atom_Å": 0.29, "wavenumbers_cm-1": "150 187 289 503 715 1242", "structure_Å": "Si1 0.00 0.00 1.02; H2 1.42 1.54 0.60; Si(s) 0.64 0.14 -1.65; Ir(s) -1.66 -0.23 -0.69; Ir(s) 0.42 -2.05 -0.46; Ir(s) 0.03 2.22 -0.32; Si(s) 2.47 -0.98 0.05; Ir(s) 2.67 1.26 -0.73"}}, "notes": ["Another path has a saddle in rev-vdW-DF2, at +0.25 eV from this top."], "run_times": ["a search for a fragment's poses with the learned potential PET-MAD (98 atoms): 207 s on 16 vCPUs (Intel Xeon).", "a search for a step's saddles with the learned potential PET-MAD, 2 runs (98 atoms): 1,015 to 1,052 s each on 16 vCPUs (AMD EPYC).", "rev-vdW-DF2 search for a saddle and its ends in our DFT code, with the learned potential PET-MAD choosing the steps, 4 runs (98 atoms): 805 to 2,677 s each on 16 vCPUs (AMD EPYC, Intel Xeon).", "rev-vdW-DF2 relaxation of a slab in our DFT code (96 atoms): 55 s on 16 vCPUs (AMD EPYC).", "rev-vdW-DF2 single point on a slab in our DFT code, with a search for lower electronic states, 3 runs (96 to 98 atoms): 24 to 358 s each on 16 vCPUs (AMD EPYC, Intel Xeon).", "r²SCAN+rVV10 single point on a slab in our DFT code, with a search for lower electronic states, 2 runs (96 to 98 atoms): 126 to 131 s each on 16 vCPUs (AMD EPYC).", "optB88-vdW single point on a slab in our DFT code, with a search for lower electronic states, 2 runs (96 to 98 atoms): 24 to 38 s each on 16 vCPUs (AMD EPYC).", "RPBE single point on a slab in our DFT code, with a search for lower electronic states, 2 runs (96 to 98 atoms): 22 to 90 s each on 16 vCPUs (AMD EPYC, Intel Xeon).", "searches for saddles and their ends with a learned potential, and not DFT (98 atoms): 16 s on one shared H100.", "rev-vdW-DF2 force constants of an adsorbate by finite differences in our DFT code (98 atoms): 509 s on 16 vCPUs (Intel Xeon)."]}